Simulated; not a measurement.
{"series": "Guests put into the same voids of amorphous Ru₇₂B₂₈, in which only the guest changes", "guest": "La", "host": "amorphous Ru₇₂B₂₈", "what": "One extra La atom, put in turn into each cell's roomiest void and the roomiest that lies 4.5 Å or more from that, and the lowest way that was found out of the place in which it comes to rest. That can be the site of a host atom, which it has pushed away. These are single hops, often uphill or with neighbours moving too, and not a path across the film.", "method": "Plane-wave PAW DFT in our DFT code, in neutral cells at the host's own lattice, with a Gaussian smearing of 0.1 eV and no vibrational terms. r²SCAN relaxed the atoms to about 0.025 eV/Å, and ran climbing-image elastic bands to 0.06, at the one k-point (¼, ¼, ¼) and without the program's default test that a top has only one unstable direction. Its energies are single points with a search for lower electronic states, on a shifted 2×2×2 mesh, with a smooth cutoff centred on 510 eV, and are extrapolated to no smearing. PBEsol and RPBE have the same structures, scaled to the host's volume in that functional, with no relaxation or search of their own, so a very low barrier can come out negative. They start from r²SCAN's state, or for a foreign guest from V to Ni afresh, with a moment on it.", "search": "The learned potential PET-MAD-S 1.6 let the guest fall, up to six times, to any lower state that it found within 2 Å or behind a barrier under 0.3 eV. It then pulled it in up to 16 directions until it rested in a well 2 Å or more away, and relaxed up to six of those paths. r²SCAN ran up to four of the lowest. From r²SCAN's start, another learned potential then made bands to up to 32 points around the guest, and r²SCAN ran up to three of the lowest. Where r²SCAN met a lower start, both searches proposed again from there, for up to six rounds in all. r²SCAN's lowest band from the last start that moves the guest 1.8 Å or more is given, with any that ends in a well preferred.", "definitions": "The solution energy is the cell's with the guest, less the host's and that of an atom of the guest's element. Where the host relaxed to a lower state once the guest was taken out, that state is the reference (host_settled_by_eV). The barrier is the path's top over its start, and the top over the element is the sum of those two. Any settling of the glass along the path counts in its top and end. Where the guest's resting place includes the chief moves of a still lower state, which the same cell reached once a guest was taken out in another run, that one is the reference (host_settled_in_another_run_by_eV). An element's reference is its crystal, relaxed in each functional: double hexagonal close-packed La. A rate is (kT/h) exp(−barrier/kT), with that prefactor assumed, for a guest that is already at the start. It ignores the hop back, and so is no rate of diffusion. Neighbours lie within 0.45 Å of the sum of the two covalent radii. Charges and volumes are Bader's, and are null where the program warned of unstable basins at or beside the guest, and for Be, whose charges proved erratic. Moments are Hirshfeld's, and in a host that is otherwise no magnet a small one on the cell alone may be an artefact. atoms_near lists those within 3.6 Å of the guest, by their x, y and z from it in Å. band is at the one k-point, and gives each image's distance of the guest from its start in Å, and its energy in eV. Of the other bands, an unfinished one was usually stopped as too high, so its top is no saddle, and one to no well ends under 0.05 eV below its top. band's_warnings are the program's own codes. estimated_change_at_a_relaxed_volume_eV comes from the pressures and the bulk modulus, and isn't included in any value.", "lab_check": "This missed its check. In 16 scored cases in Pd–Cu–Si and Fe–Ni–B glasses, the main method's mean barrier was on average 58% from the measured activation energy of diffusion (as tabulated by Faupel et al., Rev. Mod. Phys., 2003), and too low in all, where our mark was 25%. So these single hops' barriers and rates shouldn't be taken for those of long-range diffusion. Changes between guests in one glass were off by a mean of 0.84 eV, or 95% of their measured size, and 29 of the 45 over 0.3 eV had the right sign. No solution energy was checked.", "known_errors": "Sites differ, so in nitrides and carbides a case's mean solution energy has a standard error of about 0.24 eV (34% of its typical size), and its mean barrier one of 0.23 eV (18%). In other hosts those are 0.16 eV (26%) and 0.18 eV (16%). A missed path leaves a barrier too high, and a missed site leaves a solution energy too high and usually its barrier too low. A settling of the glass that no run exposed counts as binding, and leaves a solution energy too low. The later rounds of the search lowered the first round's top by over 0.1 eV in 161 of 791 voids. In 5% of hops the motion across the top is chiefly the host's, so the barrier of the guest's own step may differ. In 15 cases, a search twice as hard from another seed moved 90 solution energies by a mean of 0.24 eV (31% of their mean size): 22 down and 14 up by over 0.1 eV, and at worst by 2.0. It moved 88 barriers by a mean of 0.29 eV (22% of their mean size): 22 down and 24 up by over 0.1 eV, and at worst by 2.5. It moved those 15 cases' mean barriers by a mean of 0.16 eV (12% of their mean size). Going from the one k-point to the mesh moved 1309 barriers of voids and vacancies by a mean of 0.05 eV (5% of their mean size), and a 3×3×3 mesh then moved 16 voids' barriers by a mean of 0.02 eV (1% of their mean size). VASP's r²SCAN, on the same structures, differed from 23 barriers by a mean of 0.005 eV (0.5% of their mean size). The test of a top's order left 13 voids' barriers unchanged, 12 of them in metallic glasses. Three more, in trial cells of nitrides, gave no comparison, as the repeat found a lower start. No larger cell was tried.", "the_host": {"cells": "3 periodic cells with no surface, chosen from four or five for a low energy and no strong Bragg peak, though so small a cell can be partly ordered or demixed. Learned potentials quenched them from the melt (NEP89, under 1 GPa, at about 10, 40 and 600 K/ps). The learned PET-MAD-S 1.6 annealed each briefly and kept whichever of 270 or more local disturbances, swaps of unlike atoms among them, lowered it, and r²SCAN relaxed it to about zero stress. Such a glass can still settle further, and a deposited film can be more porous, less pure or crystalline.", "atoms_in_a_cell": {"B": 30, "Ru": 78}, "in_r²SCAN_without_spin": {"density_g_cm3": 10.73, "one_cell's_rough_bulk_modulus_GPa": 310, "states_at_the_Fermi_level_per_eV_and_atom": 0.76, "mean_Bader_charges_e": {"B": -0.12, "Ru": 0.05}}}, "over_the_voids": {"solution_energy_eV": {"count": 6, "mean": {"r²SCAN": 0.67, "PBEsol": 0.77, "RPBE": 0.66}, "r²SCAN's_range": [-0.64, 1.73], "r²SCAN's_standard_error": 0.36, "methods'_agreement_beyond_0.05_eV": {"on_each_member's_sign": {"agree": 6, "disagree": 0}, "on_each_pair's_order": {"agree": 14, "disagree": 1}}}, "barrier_eV": {"count": 6, "mean": {"r²SCAN": 2.68, "PBEsol": 2.95, "RPBE": 2.59}, "r²SCAN's_range": [1.7, 3.84], "r²SCAN's_standard_error": 0.37, "methods'_agreement_beyond_0.05_eV": {"on_each_member's_sign": {"agree": 6, "disagree": 0}, "on_each_pair's_order": {"agree": 14, "disagree": 1}}}, "top_over_the_element_eV": {"count": 6, "mean": {"r²SCAN": 3.35, "PBEsol": 3.71, "RPBE": 3.25}, "r²SCAN's_range": [3.01, 3.93], "r²SCAN's_standard_error": 0.14, "methods'_agreement_beyond_0.05_eV": {"on_each_member's_sign": {"agree": 6, "disagree": 0}, "on_each_pair's_order": {"agree": 12, "disagree": 0, "too_close_to_tell": 3}}}}, "voids": [{"cell": 1, "solution_energy_eV": {"r²SCAN": 1.73, "PBEsol": 1.59, "RPBE": 1.66}, "barrier_eV": {"r²SCAN": 1.7, "PBEsol": 2.22, "RPBE": 1.75}, "top_over_the_element_eV": {"r²SCAN": 3.43, "PBEsol": 3.82, "RPBE": 3.41}, "end_over_start_eV": {"r²SCAN": 0.74, "PBEsol": 1.07, "RPBE": 0.77}, "log10_of_the_hop's_rate_per_s": {"100 °C": {"r²SCAN": -10.0, "PBEsol": -17.1, "RPBE": -10.7, "spread": 7.1}, "400 °C": {"r²SCAN": 0.4, "PBEsol": -3.5, "RPBE": 0.1, "spread": 3.9}}, "in_r²SCAN": {"start's_distance_from_the_void_Å": 1.2, "at_the_start": {"neighbours": {"B": {"count": 5, "shortest_Å": 2.75, "mean_Å": 2.92}, "Ru": {"count": 16, "shortest_Å": 2.71, "mean_Å": 3.26}}, "charge_e": 1.39, "volume_Å³": 17.2, "moment_μB": 0.0, "atoms_near": "Ru 1.06 -1.90 -1.61; B 2.52 1.08 -0.20; B 1.72 -0.68 2.21; B 0.14 -0.12 -2.89; B 1.44 2.36 -0.93; Ru -0.33 0.00 2.93; Ru 1.64 1.93 1.55; Ru -2.39 1.47 -1.05; Ru -2.33 -1.47 1.18; Ru -0.54 3.00 0.18; Ru -2.34 1.25 1.57; Ru -0.98 -2.93 -0.45; Ru 2.11 0.52 -2.24; B -1.66 0.37 -2.66; Ru -2.66 -1.18 -1.30; Ru -0.09 2.07 -2.47; Ru 0.16 -2.68 1.98; Ru 3.31 -1.21 -0.65"}, "host_atoms_displaced_over_1_Å_at_the_start": {"B": 5, "Ru": 6}, "rise_in_the_cell's_pressure_on_insertion_GPa": 6.89, "estimated_change_at_a_relaxed_volume_eV": {"solution_energy": -0.59, "barrier": -0.52}, "at_the_top": {"neighbours": {"B": {"count": 3, "shortest_Å": 2.89, "mean_Å": 2.98}, "Ru": {"count": 15, "shortest_Å": 2.72, "mean_Å": 3.22}}, "charge_e": 1.38, "volume_Å³": 18.2, "moment_μB": 0.0, "atoms_near": "Ru -0.40 -0.14 -2.69; Ru -1.44 1.01 2.20; B 2.78 -0.77 0.22; Ru 0.59 -0.68 2.79; B -0.09 2.28 -1.94; Ru 1.75 -2.41 -0.44; B 1.69 1.94 -1.64; Ru 0.81 2.97 -0.06; Ru -1.87 -1.54 2.00; Ru 2.43 -0.27 -2.03; Ru -3.11 -0.45 -0.54; Ru -0.56 -3.14 0.36; Ru 2.93 1.36 0.04; Ru 1.54 1.99 2.21; Ru -1.82 -2.15 -1.91; B 1.29 -1.93 -2.64; Ru -2.27 1.70 -2.08; Ru -2.89 2.11 0.29"}, "moving_most_across_the_top": "B, 3.5 Å from the guest", "at_the_end": {"neighbours": {"B": {"count": 5, "shortest_Å": 2.84, "mean_Å": 2.94}, "Ru": {"count": 15, "shortest_Å": 2.8, "mean_Å": 3.26}}, "charge_e": 1.45, "volume_Å³": 18.0, "moment_μB": 0.0}, "jump_Å": 2.72, "neighbours_left_behind": 9, "other_atoms_that_moved_over_1_Å": ["B 2.6", "B 2.4", "Ru 2.0", "B 1.9", "Ru 1.8", "B 1.7", "Ru 1.5", "Ru 1.4", "Ru 1.3", "Ru 1.3", "Ru 1.3", "Ru 1.1", "B 1.1", "Ru 1.1"], "band": [[0.0, 0.0], [0.2, 0.19], [0.8, 0.44], [1.2, 0.78], [1.3, 0.59], [1.7, 1.23], [2.0, 1.75], [2.0, 1.61], [2.2, 1.47], [2.5, 1.45], [2.7, 0.71]], "moved_with_spin": false, "rise_in_the_cell's_pressure_from_start_to_top_GPa": 2.52}}, {"cell": 1, "doubts": ["Some of these results are doubtful; see the notes after them."], "solution_energy_eV": {"r²SCAN": 1.09, "PBEsol": 1.2, "RPBE": 1.08}, "barrier_eV": {"r²SCAN": 2.39, "PBEsol": 2.67, "RPBE": 2.33}, "top_over_the_element_eV": {"r²SCAN": 3.48, "PBEsol": 3.87, "RPBE": 3.41}, "end_over_start_eV": {"r²SCAN": 2.41, "RPBE": 2.3}, "log10_of_the_hop's_rate_per_s": {"100 °C": {"r²SCAN": -19.4, "PBEsol": -23.2, "RPBE": -18.6, "spread": 4.6}, "400 °C": {"r²SCAN": -4.8, "PBEsol": -6.8, "RPBE": -4.3, "spread": 2.5}}, "in_r²SCAN": {"start's_distance_from_the_void_Å": 1.1, "at_the_start": {"neighbours": {"B": {"count": 5, "shortest_Å": 2.71, "mean_Å": 2.86}, "Ru": {"count": 13, "shortest_Å": 2.73, "mean_Å": 3.09}}, "charge_e": 1.34, "volume_Å³": 16.7, "moment_μB": 0.0, "atoms_near": "B 1.91 -1.66 -0.97; Ru 0.75 -2.56 0.58; Ru 0.06 2.74 0.62; Ru -2.39 1.47 -0.25; B -0.80 -2.26 -1.49; Ru 2.22 1.20 1.29; B 1.93 2.04 -0.53; B 0.38 1.47 2.46; Ru -2.30 -1.80 0.20; B -1.34 1.64 -2.13; Ru 0.81 -1.09 -2.70; Ru -1.99 -0.61 -2.27; Ru 1.43 -0.85 2.61; Ru -1.61 0.69 2.64; Ru 0.81 1.94 -2.42; Ru 2.98 0.31 -1.28; Ru -0.84 -2.05 2.62; B -3.42 -0.36 -0.79"}, "host_atoms_displaced_over_1_Å_at_the_start": {"B": 1, "Ru": 3}, "rise_in_the_cell's_pressure_on_insertion_GPa": 7.19, "estimated_change_at_a_relaxed_volume_eV": {"solution_energy": -0.65, "barrier": -0.35}, "at_the_top": {"neighbours": {"B": {"count": 5, "shortest_Å": 2.73, "mean_Å": 2.94}, "Ru": {"count": 15, "shortest_Å": 2.66, "mean_Å": 3.23}}, "charge_e": 1.26, "volume_Å³": 17.1, "moment_μB": 0.0, "atoms_near": "Ru -2.25 0.86 1.13; B 1.73 -2.07 0.40; Ru 0.34 2.06 -1.80; Ru 1.51 -1.64 -1.68; Ru 0.02 1.81 2.20; B 2.08 1.48 1.29; Ru -2.53 -1.20 -0.60; B -1.07 -2.72 0.24; Ru 0.22 -2.24 1.93; Ru 2.95 -0.31 0.15; B 1.05 2.84 0.58; B -2.73 0.77 -1.22; Ru -1.29 0.00 -2.81; Ru 1.94 -0.06 2.64; Ru -1.13 3.24 0.29; Ru -0.96 -2.57 -2.09; Ru 1.69 0.29 -3.09; B 3.00 0.95 -1.64"}, "moving_most_across_the_top": "Ru, 2.8 Å from the guest", "at_the_end": {"neighbours": {"B": {"count": 5, "shortest_Å": 2.78, "mean_Å": 3.03}, "Ru": {"count": 15, "shortest_Å": 2.69, "mean_Å": 3.24}}, "charge_e": 1.4, "volume_Å³": 18.0, "moment_μB": 0.0}, "jump_Å": 2.35, "neighbours_left_behind": 7, "other_atoms_that_moved_over_1_Å": ["Ru 2.5", "B 1.9", "B 1.8", "Ru 1.8", "Ru 1.7", "Ru 1.5", "Ru 1.4", "Ru 1.4", "Ru 1.3", "Ru 1.3", "Ru 1.3", "B 1.2", "Ru 1.0", "B 1.0"], "band": [[0.0, 0.0], [0.1, 0.43], [0.4, 1.08], [0.9, 1.63], [1.1, 1.84], [1.0, 2.05], [1.2, 1.78], [1.7, 2.37], [1.9, 2.24], [1.8, 2.02], [2.4, 2.28]], "band's_warnings": ["neb_end_point"], "other_bands'_tops_eV": ["3.11 (unfinished)", "3.17 (unfinished)", "4.12 (unfinished)"], "moved_with_spin": false, "rise_in_the_cell's_pressure_from_start_to_top_GPa": 1.74}, "notes_on_the_results": {"doubts": ["The end lies under 0.05 eV below the top, on the band or in the single points, so the guest may fall straight back."]}}, {"cell": 2, "took_the_site_of_a_host_atom": "Ru", "doubts": ["Some of these results are doubtful; see the notes after them."], "solution_energy_eV": {"r²SCAN": 1.34, "PBEsol": 1.73, "RPBE": 1.32}, "barrier_eV": {"r²SCAN": 1.86, "PBEsol": 2.04, "RPBE": 1.78}, "top_over_the_element_eV": {"r²SCAN": 3.2, "PBEsol": 3.77, "RPBE": 3.1}, "end_over_start_eV": {"r²SCAN": 0.94, "PBEsol": 1.22, "RPBE": 0.97}, "log10_of_the_hop's_rate_per_s": {"100 °C": {"r²SCAN": -12.2, "PBEsol": -14.7, "RPBE": -11.1, "spread": 3.6}, "400 °C": {"r²SCAN": -0.7, "PBEsol": -2.1, "RPBE": -0.2, "spread": 1.9}}, "in_r²SCAN": {"start's_distance_from_the_void_Å": 1.6, "at_the_start": {"neighbours": {"B": {"count": 5, "shortest_Å": 2.92, "mean_Å": 3.01}, "Ru": {"count": 16, "shortest_Å": 2.83, "mean_Å": 3.21}}, "charge_e": 1.41, "volume_Å³": 17.4, "moment_μB": 0.0, "atoms_near": "Ru 1.17 -2.57 -0.23; Ru -1.96 1.53 -1.44; Ru -0.60 1.84 2.12; Ru -2.21 -1.16 1.44; B 0.07 2.03 -2.10; B 2.67 -0.10 -1.18; B 1.09 -1.91 1.93; B -0.52 -1.50 2.57; Ru 2.76 -0.95 1.07; Ru 1.10 0.35 -2.90; Ru -1.65 -2.52 -0.79; Ru 2.09 1.83 1.53; Ru 0.33 -2.03 -2.43; Ru 2.23 2.02 -1.22; B -1.72 2.70 0.59; Ru 0.06 3.26 -0.32; Ru 1.07 -0.08 3.09; Ru -1.52 -0.58 -2.95; Ru -3.14 1.15 0.92"}, "host_atoms_displaced_over_1_Å_at_the_start": {"B": 3, "Ru": 6}, "rise_in_the_cell's_pressure_on_insertion_GPa": 9.08, "estimated_change_at_a_relaxed_volume_eV": {"solution_energy": -1.03, "barrier": -0.38}, "at_the_top": {"neighbours": {"B": {"count": 5, "shortest_Å": 2.79, "mean_Å": 2.95}, "Ru": {"count": 18, "shortest_Å": 2.84, "mean_Å": 3.38}}, "charge_e": 1.43, "volume_Å³": 18.1, "moment_μB": 0.0, "atoms_near": "B 1.00 -1.96 1.72; B 2.59 -0.01 -1.07; Ru -1.91 1.52 -1.46; Ru -0.91 1.76 2.07; B -0.64 -1.56 2.38; Ru 1.27 -2.61 -0.22; Ru -2.42 -1.27 1.22; B 0.04 2.12 -2.17; Ru 0.06 -2.00 -2.29; Ru 1.02 -0.21 2.86; Ru 0.97 0.34 -2.96; B -1.81 2.57 0.47; Ru 2.11 2.11 -1.32; Ru -0.04 3.28 -0.32; Ru 3.00 -1.05 1.08; Ru -1.87 -2.71 -0.96; Ru -3.31 1.12 0.82"}, "moving_most_across_the_top": "Ru, 3.7 Å from the guest", "at_the_end": {"neighbours": {"B": {"count": 6, "shortest_Å": 2.81, "mean_Å": 2.96}, "Ru": {"count": 13, "shortest_Å": 2.78, "mean_Å": 3.28}}, "charge_e": 1.49, "volume_Å³": 18.9, "moment_μB": 0.0}, "jump_Å": 2.16, "neighbours_left_behind": 10, "other_atoms_that_moved_over_1_Å": ["Ru 2.6", "B 2.0"], "band": [[0.0, 0.0], [0.1, 0.08], [0.1, 0.86], [0.1, 1.79], [0.2, 1.39], [0.2, 0.97], [0.2, 0.85], [0.4, 0.88], [0.6, 1.01], [1.4, 1.12], [2.2, 0.93]], "band's_warnings": ["neb_end_point"], "other_bands'_tops_eV": ["2.06 (unfinished)"], "moved_with_spin": false, "rise_in_the_cell's_pressure_from_start_to_top_GPa": 1.53}, "notes_on_the_results": {"doubts": ["The motion across the top is chiefly that of other atoms, so the barrier of the hopping atom's own step may differ."]}}, {"cell": 2, "took_the_site_of_a_host_atom": "Ru", "doubts": ["Some of these results are doubtful; see the notes after them."], "solution_energy_eV": {"r²SCAN": 0.41, "PBEsol": 0.57, "RPBE": 0.42}, "barrier_eV": {"r²SCAN": 2.62, "PBEsol": 2.73, "RPBE": 2.52}, "top_over_the_element_eV": {"r²SCAN": 3.03, "PBEsol": 3.31, "RPBE": 2.95}, "end_over_start_eV": {"r²SCAN": 2.66, "PBEsol": 2.84, "RPBE": 2.58}, "log10_of_the_hop's_rate_per_s": {"100 °C": {"r²SCAN": -22.4, "PBEsol": -24.0, "RPBE": -21.2, "spread": 2.8}, "400 °C": {"r²SCAN": -6.4, "PBEsol": -7.3, "RPBE": -5.7, "spread": 1.6}}, "in_r²SCAN": {"start's_distance_from_the_void_Å": 2.3, "at_the_start": {"neighbours": {"B": {"count": 4, "shortest_Å": 2.77, "mean_Å": 2.99}, "Ru": {"count": 16, "shortest_Å": 2.8, "mean_Å": 3.2}}, "charge_e": 1.42, "volume_Å³": 17.5, "moment_μB": 0.0, "atoms_near": "B 0.32 1.54 -2.28; Ru 0.95 1.36 2.26; Ru 0.03 -2.35 -1.63; B -1.25 -2.58 0.17; Ru -1.84 0.88 -2.16; Ru 2.12 1.63 -1.30; Ru -0.01 -1.45 2.68; Ru -2.40 -1.14 1.49; Ru 2.87 0.30 1.01; Ru -2.10 2.16 0.67; B 2.03 -1.70 1.59; B -1.28 -1.14 -2.73; Ru -2.61 -1.64 -1.16; Ru 0.66 -3.14 0.84; Ru 0.63 -0.20 -3.27; Ru -0.61 3.06 -1.32; Ru 2.57 -2.13 -0.62; B 3.27 -0.19 -0.98; Ru -1.49 0.73 3.01; Ru 0.75 3.30 0.76"}, "host_atoms_displaced_over_1_Å_at_the_start": {"B": 4, "Ru": 6}, "rise_in_the_cell's_pressure_on_insertion_GPa": 7.12, "estimated_change_at_a_relaxed_volume_eV": {"solution_energy": -0.63, "barrier": -0.22}, "at_the_top": {"neighbours": {"B": {"count": 4, "shortest_Å": 2.79, "mean_Å": 2.92}, "Ru": {"count": 16, "shortest_Å": 2.56, "mean_Å": 3.21}}, "charge_e": 1.29, "volume_Å³": 17.0, "moment_μB": 0.0, "atoms_near": "Ru 1.97 -0.20 1.63; B 0.77 -1.92 -1.87; Ru -1.92 1.98 0.59; Ru -0.21 -2.81 0.30; B -2.81 0.21 -0.39; Ru -1.11 -0.40 -2.60; Ru 1.81 -0.06 -2.35; Ru 0.31 2.93 -0.42; Ru 0.20 2.06 2.15; B -1.00 -2.32 -1.62; B 1.83 1.89 -1.51; Ru 2.40 -1.98 -0.47; Ru -0.30 -0.25 3.15; Ru -2.60 -1.88 -0.29; Ru -2.10 1.84 -1.86; Ru -2.78 -0.07 1.89"}, "moving_most_across_the_top": "Ru, 5.3 Å from the guest", "at_the_end": {"neighbours": {"B": {"count": 4, "shortest_Å": 2.8, "mean_Å": 2.98}, "Ru": {"count": 16, "shortest_Å": 2.52, "mean_Å": 3.21}}, "charge_e": 1.3, "volume_Å³": 17.2, "moment_μB": 0.0}, "jump_Å": 2.52, "neighbours_left_behind": 8, "other_atoms_that_moved_over_1_Å": ["Ru 2.2", "B 2.2", "B 1.9", "Ru 1.2", "B 1.1", "B 1.1"], "band": [[0.0, 0.0], [0.1, 0.22], [0.3, 1.19], [0.6, 1.91], [0.4, 1.42], [0.6, 2.01], [1.5, 2.39], [1.9, 2.43], [2.2, 2.57], [2.3], [2.5, 2.79]], "moved_with_spin": false, "rise_in_the_cell's_pressure_from_start_to_top_GPa": 1.11}, "notes_on_the_results": {"doubts": ["The end lies under 0.05 eV below the top, on the band or in the single points, so the guest may fall straight back."]}}, {"cell": 3, "solution_energy_eV": {"r²SCAN": -0.64, "PBEsol": -0.69, "RPBE": -0.72}, "barrier_eV": {"r²SCAN": 3.65, "PBEsol": 3.93, "RPBE": 3.49}, "top_over_the_element_eV": {"r²SCAN": 3.01, "PBEsol": 3.24, "RPBE": 2.77}, "end_over_start_eV": {"r²SCAN": 0.5, "PBEsol": 0.52, "RPBE": 0.52}, "log10_of_the_hop's_rate_per_s": {"100 °C": {"r²SCAN": -36.4, "PBEsol": -40.2, "RPBE": -34.2, "spread": 6.0}, "400 °C": {"r²SCAN": -14.2, "PBEsol": -16.3, "RPBE": -13.0, "spread": 3.3}}, "host_settled_in_another_run_by_eV": {"r²SCAN": 0.37}, "in_r²SCAN": {"start's_distance_from_the_void_Å": 1.1, "at_the_start": {"neighbours": {"B": {"count": 5, "shortest_Å": 2.71, "mean_Å": 2.8}, "Ru": {"count": 16, "shortest_Å": 2.96, "mean_Å": 3.27}}, "charge_e": 1.51, "volume_Å³": 17.5, "moment_μB": 0.0, "atoms_near": "B 2.27 1.22 -0.84; B -2.30 -1.51 0.42; B 0.77 -2.59 -0.80; B -1.62 1.92 1.31; B -1.01 2.68 -0.15; Ru -0.69 -2.65 1.12; Ru -0.29 1.18 2.79; Ru 2.33 -1.19 -1.55; Ru -1.34 1.84 -2.10; Ru 1.12 1.01 -2.75; Ru 2.00 1.91 1.54; Ru -1.28 -2.56 -1.38; Ru -2.85 0.23 1.44; Ru -2.97 -0.08 -1.25; Ru 1.01 2.99 -0.76; Ru 2.04 -2.40 0.94; Ru -1.06 -0.61 -3.13; Ru 1.60 -0.64 2.96; Ru 3.49 -0.03 0.41; Ru -1.12 -1.15 3.14"}, "host_atoms_displaced_over_1_Å_at_the_start": {"B": 5, "Ru": 10}, "rise_in_the_cell's_pressure_on_insertion_GPa": 6.35, "estimated_change_at_a_relaxed_volume_eV": {"solution_energy": -0.62, "barrier": -0.48}, "at_the_top": {"neighbours": {"B": {"count": 4, "shortest_Å": 2.93, "mean_Å": 3.07}, "Ru": {"count": 15, "shortest_Å": 2.78, "mean_Å": 3.31}}, "charge_e": 1.38, "volume_Å³": 18.6, "moment_μB": 0.0, "atoms_near": "Ru 1.41 2.34 0.51; Ru -1.18 1.67 1.93; Ru -1.24 -2.53 -0.13; Ru 1.47 -2.40 -0.38; B -2.19 1.95 0.07; Ru 0.14 -0.04 -2.97; Ru 2.82 0.09 -1.06; B -1.46 2.22 -1.50; Ru -2.42 -1.02 1.57; B -2.73 -1.26 -0.81; B 0.41 -2.23 -2.21; B 1.86 1.20 -2.63; Ru 0.51 2.74 -2.03; Ru 1.52 0.83 3.02; B -1.74 0.02 3.13"}, "moving_most_across_the_top": "Ru, 3.0 Å from the guest", "at_the_end": {"neighbours": {"B": {"count": 3, "shortest_Å": 2.98, "mean_Å": 3.15}, "Ru": {"count": 17, "shortest_Å": 2.78, "mean_Å": 3.23}}, "charge_e": 1.29, "volume_Å³": 17.4, "moment_μB": 0.0}, "jump_Å": 3.32, "neighbours_left_behind": 12, "other_atoms_that_moved_over_1_Å": ["Ru 3.1", "Ru 3.1", "Ru 2.9", "Ru 2.7", "B 1.8", "B 1.1"], "band": [[0.0, 0.0], [0.2, 1.39], [0.6, 2.94], [0.8, 3.2], [0.8, 2.97], [1.4, 3.47], [2.0, 2.81], [2.5, 2.32], [2.8, 1.65], [3.0, 0.67], [3.3, 0.46]], "moved_with_spin": false, "rise_in_the_cell's_pressure_from_start_to_top_GPa": 2.32}}, {"cell": 3, "solution_energy_eV": {"r²SCAN": 0.09, "PBEsol": 0.18, "RPBE": 0.19}, "barrier_eV": {"r²SCAN": 3.84, "PBEsol": 4.08, "RPBE": 3.68}, "top_over_the_element_eV": {"r²SCAN": 3.93, "PBEsol": 4.27, "RPBE": 3.87}, "end_over_start_eV": {"r²SCAN": 3.73, "PBEsol": 3.93, "RPBE": 3.54}, "log10_of_the_hop's_rate_per_s": {"100 °C": {"r²SCAN": -38.9, "PBEsol": -42.3, "RPBE": -36.8, "spread": 5.5}, "400 °C": {"r²SCAN": -15.6, "PBEsol": -17.4, "RPBE": -14.4, "spread": 3.0}}, "host_settled_in_another_run_by_eV": {"r²SCAN": 0.17}, "in_r²SCAN": {"start's_distance_from_the_void_Å": 1.1, "at_the_start": {"neighbours": {"B": {"count": 3, "shortest_Å": 2.71, "mean_Å": 3.01}, "Ru": {"count": 15, "shortest_Å": 2.78, "mean_Å": 3.2}}, "charge_e": 1.33, "volume_Å³": 17.9, "moment_μB": 0.0, "atoms_near": "B -1.72 -1.15 1.76; Ru 0.21 -0.87 2.63; Ru 1.57 -2.29 0.54; Ru 0.79 1.39 -2.39; Ru -1.01 -1.45 -2.27; Ru -2.50 0.98 -1.13; B 0.74 -2.53 -1.61; Ru -0.71 2.92 -0.77; Ru 1.27 1.62 2.36; Ru 2.23 -0.98 -2.06; Ru -1.29 2.25 1.88; B 0.47 3.02 1.01; Ru 2.14 2.43 -0.16; Ru 2.79 -0.25 1.70; Ru -2.74 -2.04 -0.02; Ru -3.13 0.28 1.51"}, "host_atoms_displaced_over_1_Å_at_the_start": {"B": 6, "Ru": 7}, "rise_in_the_cell's_pressure_on_insertion_GPa": 6.63, "estimated_change_at_a_relaxed_volume_eV": {"solution_energy": -0.69, "barrier": -0.6}, "at_the_top": {"neighbours": {"B": {"count": 5, "shortest_Å": 2.61, "mean_Å": 3.02}, "Ru": {"count": 16, "shortest_Å": 2.58, "mean_Å": 3.41}}, "charge_e": 1.35, "volume_Å³": 18.5, "moment_μB": 0.0, "atoms_near": "Ru -0.14 -0.97 -2.38; B -0.70 -1.66 1.89; Ru 0.64 2.50 -0.68; Ru 0.18 1.80 2.11; Ru 1.42 -0.99 2.26; B -0.04 1.39 -2.59; Ru -1.46 -2.61 -0.01; B -1.87 1.59 1.88; B -2.05 -1.50 -1.85; Ru 2.08 1.01 -2.30; B 1.84 2.56 1.08; Ru -2.21 -0.36 2.50; Ru 1.48 -2.53 -1.74; Ru -1.61 3.10 0.31"}, "moving_most_across_the_top": "the guest", "at_the_end": {"neighbours": {"B": {"count": 5, "shortest_Å": 2.66, "mean_Å": 2.9}, "Ru": {"count": 13, "shortest_Å": 2.63, "mean_Å": 3.16}}, "charge_e": 1.35, "volume_Å³": 17.7, "moment_μB": 0.0}, "jump_Å": 2.02, "neighbours_left_behind": 9, "other_atoms_that_moved_over_1_Å": ["Ru 2.4", "B 1.7", "B 1.7", "Ru 1.5", "Ru 1.1"], "band": [[0.0, 0.0], [0.1, 0.62], [0.1, 1.31], [0.0, 0.11], [0.1, 0.15], [0.3, 1.89], [0.3, 3.01], [0.3, 3.33], [0.4, 3.28], [1.4, 3.73], [2.0, 3.65]], "band's_warnings": ["neb_end_point"], "other_bands'_tops_eV": ["4.18"], "moved_with_spin": false, "rise_in_the_cell's_pressure_from_start_to_top_GPa": 2.67}}], "run_times": ["a search for paths on the learned potential PET-MAD-S 1.6 (109 atoms): 6,614 s on 16 vCPUs (AMD EPYC).", "r²SCAN relaxations and elastic bands in our DFT code, for a guest in a void, 9 runs (109 atoms): 48 to 185 s each on one H100.", "searches for saddles and their ends with a learned potential, and not DFT, 6 runs (109 atoms): 3 to 14 s each on one shared H100.", "searches for lower electronic states, and single points in r²SCAN, PBEsol and RPBE, in our DFT code, 7 runs (108 to 109 atoms): 31 to 107 s each on one H100.", "a search for paths on the learned potential PET-MAD-S 1.6, 3 runs (109 atoms): 2,085 to 2,613 s each on 4 vCPUs (AMD EPYC).", "r²SCAN relaxation of an element's crystal in our DFT code (4 atoms): 338 s on 8 vCPUs (AMD EPYC).", "PBEsol relaxation of an element's crystal in our DFT code (4 atoms): 19 s on 8 vCPUs (AMD EPYC).", "RPBE relaxation of an element's crystal in our DFT code (4 atoms): 20 s on 8 vCPUs (AMD EPYC).", "searches for lower electronic states, and single points in r²SCAN, PBEsol and RPBE, in our DFT code, 2 runs (108 atoms): 33 to 41 s each on one H200."]}